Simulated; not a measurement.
{"formula": "BaSrAgSb", "space_group": "F-43m", "property": "lattice thermal conductivity", "of": {"temperature_K": 600}, "method": {"name": "the phonons' Boltzmann equation with three-phonon, four-phonon and isotope scattering, and wave-like tunnelling between branches, on forces from r²SCAN+rVV10", "program": "The DFT code, phono3py 4.13 and FourPhonon 1.3, with our own scripts for the force constants", "known_error": "In our tests near 300 K, some in PBEsol, crystals that were too anharmonic for this method or had imaginary modes came out at 0.3 to 4 times the measured value."}, "notes": ["Ba and Sr are ordered here on sites with like surroundings, over which a real sample may mix them at random. The conductivity is the ordered model's. Scattering by disorder is left out, so the disordered alloy's may be several times lower, above all where it mixes unlike masses.", "Wavevectors q are in the reciprocal axes of the conventional cell.", "The values leave out spin–orbit coupling."], "caution": "Some of these results are doubtful; see the notes after them.", "structure": {"cell": {"a": 8.082}, "sites": [["Ba", "4a", 0, 0, 0], ["Sr", "4b", 0.5, 0.5, 0.5], ["Ag", "4c", 0.25, 0.25, 0.25], ["Sb", "4d", 0.75, 0.75, 0.75]], "relaxed_in": "r²SCAN+rVV10", "starting_structure": "a calculated one from the Alexandria database"}, "values": {"conductivity_W_per_m_K": null}, "ground_state": {"method": "r²SCAN+rVV10", "program": "dft", "energy_above_hull_meV_per_atom": 82, "magnetic_order": "none"}, "notes_on_the_results": {"notes": ["The conductivity isn't settled, since in displacements as large as thermal motion's at 600 K the cubic forces are 33.3% of the harmonic ones, and we trust force constants of the lattice at rest only up to 30%. The fitted force constants give no imaginary phonon.", "Its phonons' widths are on average 9.1% of their frequencies, where we trust this perturbation theory only up to 8%. The solution itself came to 0.52 W/(m K), as a mean over directions. That and the figures below may be far off, and count as no values. In our tests, crystals that were too anharmonic mostly came out at 0.4 to 0.9 times their measured conductivities, but CuI at 4 times. The force constants were fitted to the forces in 84 randomly displaced supercells, with Born charges found by perturbation theory with r²SCAN.", "The heat capacity is 1.25 MJ/(m³ K). In displacements as large as classical thermal motion's, the cubic forces are 33% of the harmonic ones. The strongest bonds set that figure, which says little of a loosely held atom. Over all the modes, most of which carry little heat, the phonons' widths are on average 9.1% of their frequencies. Four-phonon collisions make 23% of the scattering of those that carry the heat.", "Half of the heat is carried by phonons below 38 cm⁻¹, and nine tenths below 94, in a spectrum that reaches 129. Half is carried by free paths of over 2.9 nm, in modes that hold 2.6% of the heat capacity. Half is carried by phonons that are faster than 1.5 km/s, and half by those that live longer than 1.8 ps. These medians follow whichever modes still carry the heat, so more scattering can raise them.", "By frequency, in steps of 20 cm⁻¹ from zero, the shares of the heat are 25, 28, 9, 18, 13 and 6%, with 1% above 120. By branch, counted from the lowest at each wavevector, the first 6 carry 17, 21, 21, 3, 3 and 10%, and the other 6 together 26%.", "These are the 8 modes with the largest shares of the heat on this mesh of 3,375 wavevectors, each with its number of equivalent wavevectors, its frequency, speed and lifetime, and their joint share: branch 3 at q = (2/15, 0, 0), ×6, 19 cm⁻¹, 3.2 km/s, 23 ps, 5.8%; branch 2 at q = (2/15, 2/15, 0), ×12, 15 cm⁻¹, 1.8 km/s, 33 ps, 4.2%; branch 3 at q = (1/15, 1/15, 1/15), ×8, 15 cm⁻¹, 3.2 km/s, 10 ps, 3.6%; branch 3 at q = (1/5, 1/15, 1/15), ×24, 29 cm⁻¹, 2.9 km/s, 5.2 ps, 3.3%; branch 1 at q = (1/15, 1/15, 1/15), ×8, 9 cm⁻¹, 1.9 km/s, 20 ps, 2.6%; branch 2 at q = (1/15, 1/15, 1/15), ×8, 9 cm⁻¹, 1.9 km/s, 20 ps, 2.6%; branch 3 at q = (2/15, 2/15, 0), ×12, 25 cm⁻¹, 3.1 km/s, 5.2 ps, 2.0%; branch 2 at q = (1/5, 1/5, 1/15), ×24, 22 cm⁻¹, 1.5 km/s, 13 ps, 1.9%. The modes nearest Γ also stand for the longer waves that the mesh misses, so their shares, and those of the lowest frequencies, depend on the mesh. The four-phonon rates are sampled at random, so the lifetime and share of a mode that is scattered mostly that way can be far off.", "It would be 26% higher without four-phonon scattering, the same with one isotope of each element, and 1% lower by relaxation times, which treat every collision as resisting the flow. Tunnelling between modes gives 24% of it, or 0.13 W/(m K), which is left out of the shares of the heat above. Our own correction for the longest sound waves, which phono3py's mesh samples poorly, gives 6% of the conductivity. In grains of 100 nm, whose walls scatter every phonon, it is 0.47 W/(m K), or 90% as much. That includes 0.13 W/(m K) of tunnelling, which was calculated again with the walls' scattering added to the modes' widths. Of the heat in those grains, tunnelling aside, half is carried below 42 cm⁻¹ and nine tenths below 96, and the lowest three branches carry 53%. Tunnelling isn't calculated again for the mean values without four-phonon scattering and with one isotope of each element, but is held at 0.13 W/(m K).", "By the fitted force constants, the lowest optical mode at Γ is 61 cm⁻¹, with 75% of its kinetic energy on Ag and 16% on Sb; and the lowest mode of the waves that double the cell, at X, is 39 cm⁻¹, moving the atoms mostly across the wavevector, with 52% of its kinetic energy on Ag, 24% on Ba and 21% on Sb. Under 40 cm⁻¹ the fit can be off by tens of cm⁻¹, and can hide a weak instability. A mode can be low because its atoms are heavy, so these shares needn't show which atom is held most loosely.", "At 600 K its phonons are strongly damped. Heat then also shifts their frequencies, which is left out, and can change the value by a third or more.", "A separate calculation of its harmonic spectrum, by frozen waves, found no imaginary mode at its own wavevectors.", "The remaining notes are on the crystal's structure and ground state.", "In r²SCAN+rVV10, a gap as narrow as this crystal's is often half the real one, or less."]}, "run_times": {"this_property": ["Drawing of randomly displaced supercells: 1 s on 4 vCPUs (Intel Xeon).", "r²SCAN+rVV10 single point, 88 runs: from 6 s (20 atoms, 16 k-points) to 79 s (32 atoms, 24 k-points) on 16 vCPUs, summing to 26 min.", "r²SCAN DFPT permittivity and Born charges with their ground state (4 atoms, 7×7×7 k-mesh, 11×11×11 k-mesh for the density and further k-points of its own for the field's response): 94 s on 4 vCPUs (AMD EPYC).", "phono3py and FourPhonon, phonon Boltzmann transport with three-phonon scattering and randomly sampled four-phonon processes, after a fit of force constants to given forces (4 atoms, 3,375 three-phonon q-points): 80 s on 16 vCPUs (Intel Xeon).", "Together these used 7.4 vCPU-hours."]}}